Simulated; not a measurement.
{"formula": "Sr3Au6Sn2Si", "space_group": "P-3m1", "property": "plasma frequency and Fermi velocity", "method": {"name": "r²SCAN", "program": "The DFT code and BoltzTraP2 26.3.1", "known_error": "In our tests on 28 metals, its plasma frequencies missed the measured ones by 13% in the median and were mostly too high, most of all in the magnets Fe and FeSn, at 1.7 and 2.6 times the measured."}, "notes": ["BoltzTraP2 interpolated the bands from 606 irreducible k-points. The sums over the Fermi surface are at 300 K, without spin–orbit coupling. The plasma frequency is Drude's, unscreened. All electrons are taken to have one mean free path λ, which isn't calculated. Correlations that make electrons heavier are left out."], "values": {"plasma_frequency_eV": 3.84, "rms_fermi_velocity_1e5_m_per_s": 6.51, "resistivity_times_mean_free_path_1e-16_ohm_m2": 23.5, "lowest_plasma_frequency_eV": 3.62, "highest_plasma_frequency_eV": 3.94, "resistivity_times_mean_free_path_along_best_axis_1e-16_ohm_m2": 23.0, "resistivity_times_mean_free_path_along_worst_axis_1e-16_ohm_m2": 24.5}, "structure": {"cell": {"a": 6.529, "c": 8.36}, "sites": [["Sr", "1a", 0, 0, 0], ["Sr", "2d", "1/3", "2/3", 0.3262], ["Au", "6i", 0.1747, 0.8253, 0.6732], ["Sn", "2d", "1/3", "2/3", 0.9181], ["Si", "1b", 0, 0, 0.5]], "relaxed_in": "r²SCAN", "starting_structure": "a calculated one from the Alexandria database"}, "ground_state": {"method": "r²SCAN", "program": "dft", "energy_above_hull_meV_per_atom": 105, "magnetic_order": "none"}, "notes_on_the_results": {"notes": ["The plasma frequency is 3.94 eV in the ab plane and 3.62 along c, with a root mean square of 3.84. On their own k-mesh, these sums have 0.34 states per eV and atom at the Fermi level.", "The resistivity times λ is 23.0 × 10⁻¹⁶ Ω m² in the ab plane and 24.5 along c, with a harmonic mean of 23.5."]}, "run_times": {"this_property": ["r²SCAN single point with band energies (12 atoms, 144 k-points, bands at 38 k-points): 32 s on 4 vCPUs (Intel Xeon).", "r²SCAN single point with band energies, 6 runs (12 atoms, 144 k-points): from 16 s (bands at 210 k-points) to 48 s (bands at 320 k-points) on 16 vCPUs (Intel Xeon), summing to 3.1 min.", "BoltzTraP2, band interpolation and Boltzmann transport, 4 runs (12 atoms, 6 bands): from 5 s (38 irreducible k-points) to 10 s (606 irreducible k-points) on 4 vCPUs (AMD EPYC), summing to 30 s.", "Together these used 54 vCPU-minutes."]}}